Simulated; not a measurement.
{"formula": "Li2CuAl2", "space_group": "R-3m", "property": "orbital make-up of the electronic states", "method": {"name": "r²SCAN, with Löwdin's projections of the states", "program": "our DFT code", "known_error": "In our tests on 61 crystals, our DFT code and VASP agreed within 0.05 eV on a centre and 1 point on a share nine times in ten, but another choice of orbitals often changes a share by 10 to 60% of itself, and typically moves a centre by 0.1 eV, or by 0.3 for an early metal's d and 0.7 for a metal's p."}, "notes": ["Our DFT code projects the states on free atoms' orbitals, made orthogonal by Löwdin's method, and our own script averages over energy, so counts and shares are approximate.", "A shell's centre is the mean energy of the middle 80% of its filled states, over all its element's atoms, and its marks are the means around their 10% and 90% points. Its count includes its share of the bonds, so a formally empty shell has one too.", "Energies are from the Fermi level, and states are counted down to −12 eV, or −17 for Al 3p. A shell may have gaps between its marks, so its centre is a mean and needn't be a level. Weight in a distant band can pull a mark far out, and the centre too.", "Densities of states are of both spins, and are converged to about 5%, except beside narrow peaks and in dips. Those at the Fermi level are averaged over about 0.1 eV, so beside a steep edge they take in its tail.", "The rest of the states lies in shells that aren't named, such as most elements' outer s, or in no orbital, as between the atoms. Most metals' empty p shells aren't projected on, so their neighbours' counts and shares take in part of that weight."], "structure": {"cell": {"a": 4.202, "c": 13.436}, "sites": [["Li", "6c", 0, 0, 0.1917], ["Cu", "3a", 0, 0, 0], ["Al", "6c", 0, 0, 0.3905]], "relaxed_in": "r²SCAN", "starting_structure": "a calculated one from the Alexandria database"}, "values": {"filled_shells": {"Cu 3d": {"electrons_per_atom": 9.7, "centre_eV": -3.97, "lower_mark_eV": -4.6, "upper_mark_eV": -3.3}, "Al 3p": {"electrons_per_atom": 2.7, "centre_eV": -3.18, "lower_mark_eV": -6.7, "upper_mark_eV": -0.8}}, "states_at_the_fermi_level_per_eV_per_atom": 0.16, "mean_states_per_eV_per_atom_in_ranges_from_the_fermi_level": {"−1.5 to 0 eV": 0.24, "−0.3 to 0 eV": 0.18, "0 to 0.3 eV": 0.15, "0 to 1.5 eV": 0.18}, "shares_at_the_fermi_level_percent": {"Al 3p": 64, "Cu 3d": 5, "the rest": 31}, "states_at_the_fermi_level_per_eV_per_atom_of_its_element": {"Cu 3d": 0.039, "Al 3p": 0.26}}, "ground_state": {"method": "r²SCAN", "program": "our DFT code", "energy_above_hull_meV_per_atom": 0, "magnetic_order": "none"}, "notes_on_the_results": {"notes": ["Within 1.5 eV of the Fermi level the density of states, per eV and atom and averaged over about 0.1 eV, is highest (0.37) at the upper end of that range. Within 1.5 eV of the Fermi level it is lowest (0.11) at +0.80 eV."]}, "run_times": {"this_property": ["Our DFT code, r²SCAN single point with density of states (5 atoms, 10×10×10 k-mesh, 19×19×19 k-mesh for the density of states): 9 s on 16 vCPUs (Intel Xeon)."]}}